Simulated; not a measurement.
{"formula": "AgI", "space_group": "F-43m", "property": "relaxed structure and formation energy", "method": {"name": "r²SCAN+rVV10", "program": "our DFT code", "known_error": "On compounds with a large volume per atom in our tests, it missed measured formation enthalpies by 0.06 eV per atom and volumes by 1.7% on average. Its competing phases and elements may have used any of our builds. Put on one zero, their energies agreed within 0.13 meV per atom in nine of ten, but about one magnetic run in fifty ended in another state."}, "notes": ["A learned potential took the relaxation's first steps, and DFT finished it. No distortion of lower symmetry was looked for, except any that an order of spins or orbitals brings, so the crystal may be unstable against one.", "The values with spin–orbit coupling rest on a further run, with no atom moved. All the others leave it out. In our tests on six compounds, our DFT code and VASP differed by 0.01 eV per atom on average in the coupling's effect on the formation energy.", "The hull is built from a list of measured and predicted phases of these elements, in the same method. Most of those were relaxed by a learned potential and then loosely by DFT, which in a few left the potential's cell as it was.", "In our tests the cohesive energies of 22 transition metals missed by 0.4 eV per atom on average, and a compound carries its elements' errors in proportion.", "The formation energy is relative to fcc Ag and solid I₂.", "A real form can lie above another if it is made at high pressure or temperature. DFT can also misrank two forms, as r²SCAN puts rutile above anatase, and hcp Co above bcc.", "r²SCAN+rVV10 puts Cu's and Ag's filled d levels too high, so such a compound's gap is typically 1 to 2 eV too narrow, and can close.", "With spin–orbit coupling a gap in r²SCAN+rVV10 is usually too narrow, so it needn't be nearer the real one than the gap without."], "structure": {"cell": {"a": 6.518}, "sites": [["Ag", "4a", 0, 0, 0], ["I", "4c", 0.25, 0.25, 0.25]], "relaxed_in": "r²SCAN+rVV10", "before_relaxation": {"source": "a measured one from the Crystallography Open Database", "space_group": "F-43m", "cell": {"a": 6.499}, "sites": [["Ag", "4a", 0, 0, 0], ["I", "4c", 0.25, 0.25, 0.25]]}}, "values": {"formation_energy_eV_per_atom": -0.246, "energy_above_hull_meV_per_atom": 22, "cohesive_energy_eV_per_atom": 2.56, "band_gap_eV": 1.75, "gap_is_direct": true, "least_direct_gap_eV": 1.75, "density_g_per_cm3": 5.63, "volume_Å3_per_atom": 34.61, "magnetic_order": "none", "formation_energy_with_spin_orbit_eV_per_atom": -0.231, "band_gap_with_spin_orbit_eV": 1.53, "least_direct_gap_with_spin_orbit_eV": 1.53, "dimensions_of_bonding": 3, "is_polar": false, "nearest_neighbours_Å": {"Ag–I": 2.82}, "neighbours": {"Ag": "4 I at 2.82 Å [AgI₄ tetrahedron]", "I": "4 Ag at 2.82 Å"}, "lowest_mixture_of_other_formulas": [{"formula": "Ag13I15", "space_group": "Cm", "share_of_atoms": 0.933, "formation_energy_eV_per_atom": -0.185, "structure_is_by_analogy": true}, {"formula": "Ag", "share_of_atoms": 0.067}], "energy_above_that_mixture_meV_per_atom": -74}, "measured": ["Measured at an unlisted temperature: a = 6.499 Å (Hull and Keen, Physical Review B, 1999; COD 9011693). The relaxed volume is 0.9% larger.", "The measured band gap is 2.91 eV, at an unstated temperature, taken here to be of the form with space group F-43m (quoted by Jana and Śmiga, arXiv:2611.38481, 2026).", "A measured gap includes the effects of vibrations and of spin–orbit coupling, which usually narrow it, and an optical one is lower again by the exciton's binding. Where the gap is indirect, a value that isn't said to be direct or indirect may be the lowest direct gap.", "Measured: band gap 2.8 eV (zincblende).", "Measured: band gap 2.82 eV (sphalerite, 300 K, direct).", "Measured on AgI (phase not stated): cohesive energy 2.3 eV per atom.", "Measured on AgI (phase not stated): cohesive energy 109 kcal/mol (four-coordinate structure).", "Measured on AgI (phase not stated): cohesive energy 109 kcal/mol.", "Measured: density 5.67 g/cm³ (miersite, calculated from X-ray cell).", "Measured: density 5.69 g/cm³ (miersite, cubic, 298 K, X-ray cell volume).", "Measured: formation enthalpy -14.91 kcal/mol (zinc blende (γ)).", "Measured: volume 34.31 Å³/atom (diffraction)."], "notes_on_the_results": {"notes": ["Through its 4 I, Ag shares corners with 12 Ag (Ag–I–Ag 109°).", "The crystal lies 22 meV per atom above another structure of this formula, one from the Materials Project in space group P6_3mc. That structure has a formation energy of −0.269 eV per atom and 31.8 Å³ per atom, and is listed with 8 atoms in its primitive cell. On its own mesh of k-points, that structure's gap is 1.9 eV in r²SCAN+rVV10.", "The relaxed crystal is itself among the listed phases, one from the Materials Project, and the Materials Project or the COD lists a sample in its space group.", "No moments survive from a start with parallel spins.", "The band gap is direct, at Γ."]}, "run_times": {"relaxation_and_ground_state": ["Our DFT code, r²SCAN+rVV10 single point, 3 runs (2 atoms): from 4 s (8×8×8 k-mesh) to 6 s (5×5×5 k-mesh, spin-polarised) on 4 vCPUs (AMD EPYC), summing to 14 s.", "Our DFT code, r²SCAN+rVV10 relaxation (2 atoms, 5×5×5 k-mesh, 5 steps): 4 s on 4 vCPUs (AMD EPYC).", "Our DFT code, r²SCAN+rVV10 single point with band energies, 2 runs (2 atoms, 5×5×5 k-mesh): 5 s (bands at 2 k-points) and 6 s (bands at 47 k-points) on 4 vCPUs (AMD EPYC).", "Our DFT code, r²SCAN+rVV10+SOC single point with band energies, 2 runs (2 atoms, 5×5×5 k-mesh): 6 s (bands at 6 k-points) and 7 s (with a search for the band edges over many further k-points) on 4 vCPUs (AMD EPYC).", "Together these used 2.8 vCPU-minutes."]}}